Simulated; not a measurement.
{"formula": "La2Ag3AuZn4", "space_group": "P-4m2", "property": "plasma frequency and Fermi velocity", "method": {"name": "r²SCAN", "program": "The DFT code and BoltzTraP2 26.3.1", "known_error": "In our tests on 28 metals, its plasma frequencies missed the measured ones by 13% in the median and were mostly too high, most of all in the magnets Fe and FeSn, at 1.7 and 2.6 times the measured."}, "notes": ["BoltzTraP2 interpolated the bands from 605 irreducible k-points. The sums over the Fermi surface are at 300 K, without spin–orbit coupling. The plasma frequency is Drude's, unscreened. All electrons are taken to have one mean free path λ, which isn't calculated. Correlations that make electrons heavier are left out."], "caution": "The crystal's structure or ground state is in some doubt; see the notes after the results.", "structure": {"cell": {"a": 4.56, "c": 10.053}, "sites": [["La", "2g", 0, 0.5, 0.2483], ["Ag", "1a", 0, 0, 0], ["Ag", "2g", 0, 0.5, 0.6237], ["Au", "1b", 0.5, 0.5, 0], ["Zn", "1c", 0.5, 0.5, 0.5], ["Zn", "1d", 0, 0, 0.5], ["Zn", "2g", 0, 0.5, 0.875]], "relaxed_in": "r²SCAN", "starting_structure": "a calculated one from the Alexandria database"}, "values": {"plasma_frequency_eV": 4.04, "rms_fermi_velocity_1e5_m_per_s": 4.18, "resistivity_times_mean_free_path_1e-16_ohm_m2": 14.0, "lowest_plasma_frequency_eV": 3.23, "highest_plasma_frequency_eV": 4.39, "resistivity_times_mean_free_path_along_best_axis_1e-16_ohm_m2": 11.4, "resistivity_times_mean_free_path_along_worst_axis_1e-16_ohm_m2": 25.7}, "ground_state": {"method": "r²SCAN", "program": "dft", "energy_above_hull_meV_per_atom": 63, "magnetic_order": "none"}, "notes_on_the_results": {"notes": ["The plasma frequency is 4.39 eV in the ab plane and 3.23 along c, with a root mean square of 4.04. On their own k-mesh, these sums have 0.75 states per eV and atom at the Fermi level.", "The resistivity times λ is 11.4 × 10⁻¹⁶ Ω m² in the ab plane and 25.7 along c, with a harmonic mean of 14.0.", "The remaining notes are on the crystal's structure and ground state.", "The crystal's relaxation moved far from the starting structure."]}, "run_times": {"this_property": ["r²SCAN single point with band energies (10 atoms, 216 k-points, bands at 50 k-points): 20 s on 4 vCPUs (AMD EPYC).", "r²SCAN single point with band energies, 6 runs (10 atoms, 216 k-points): from 13 s (bands at 105 k-points) to 33 s (bands at 320 k-points) on 16 vCPUs (AMD EPYC), summing to 2.6 min.", "BoltzTraP2, band interpolation and Boltzmann transport, 4 runs (10 atoms, 10 bands): from 9 s (50 irreducible k-points) to 12 s (605 irreducible k-points) on 4 vCPUs (AMD EPYC), summing to 41 s.", "Together these used 45 vCPU-minutes."]}}